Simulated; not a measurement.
{"material": "amorphous Sb₂₅Ge₇Te₆₈", "family": "selector and phase-change alloys", "design": {"base": "Te", "second": "Sb", "second_percent": 25, "third": "Ge", "third_percent": 7, "fourth": null, "fourth_percent": 0}, "nominal_atomic_percent": {"Ge": 7.0, "Sb": 25.0, "Te": 68.0}, "method": "One cell of this glass, which learned potentials quenched from the melt and DFT then relaxed. One cell's values scatter about the glass's. The melts were cooled under a load, which was chosen to bring six trial glasses near their measured densities. So fast a quench leaves more disorder than a real glass has, and the composition may really crystallise or unmix. VASP then calculated the cells in r²SCAN+rVV10 at one k-point, without spin. A cell counts as relaxed if no force is over 0.15 eV/Å. A learned potential proposes how the ions follow a strain or a field, and directions in which it slides are pinned. That can leave one cell's modulus a fifth too high. The moduli are Voigt's averages, an upper bound. Neighbours are counted within 0.4 Å of the sum of their covalent radii but not across four-membered rings, and their means are over the atoms. The mean bond length averages each kind of bond's median. The formation energy is from the elements' crystals and molecules, whose runs had their own cutoff and k-meshes, with no correction. The electrons' responses are plain r²SCAN's. The spectrum is of independent electrons on a finer mesh, with the empty bands raised by HSE06's shift. Tauc's line is fitted where α is 100,000 to 400,000 per cm. The index is at 1550 nm, from that spectrum alone. The index leaves out the defects' absorption, below the Tauc gap or under 0.25 eV in r²SCAN. A nearly gapless cell's index can be a fifth from the others'.", "check_against_measurements": {"summary": "Against measurements on chalcogenide films and glasses, this method's mean error, and its root-mean-square error in a change, were: density 3% low and 4% (32 cases, and 1 with no value); Young's modulus 14% low and 20% (32 cases); index 7% high and 11% (18 cases); dielectric constant κ 4% high and 24% (8 cases, and 2 with no value); Tauc gap 22% low and 29% (27 cases). Over amorphous materials of all sorts, they were 1% high and 2% for 50 bond lengths, and 1% high and 13% for 53 coordination numbers. Between like materials the Tauc gap did no better than predicting no change. There were too few cases to judge dielectric constant κ. No formation energy or thermal conductivity was compared.", "properties": {"density": {"bar": "met", "least_change_taken_as_resolved": "10%"}, "Young's modulus": {"bar": "missed, with an error in a change of 20%, against a bar of 13% and 44% for predicting no change", "least_change_taken_as_resolved": "22%"}, "refractive index": {"bar": "missed, with an error in a change of 11%, against a bar of 3.5% and 22% for predicting no change", "least_change_taken_as_resolved": "13%"}, "mean bond length": {"bar": "missed, with an error in a change of 2.7% among films, against a bar of 2% and 22% for predicting no change", "least_change_taken_as_resolved": "4%"}, "mean coordination number": {"bar": "missed, with an error in a change of 13% (15% among films), against a bar of 10% and 69% for predicting no change", "least_change_taken_as_resolved": "17%"}}, "failed": {"Tauc gap, between like materials": "an error in a change of 29%, against a bar of 9% and 24% for predicting no change"}}, "atoms_in_the_cell": {"Ge": 7, "Sb": 24, "Te": 66}, "density_g_per_cm3": 5.835, "youngs_modulus_gpa": 22.917, "mean_coordination": 2.598, "mean_bond_length_angstrom": 2.848, "formation_energy_ev_per_atom": 0.022, "refractive_index": 4.951, "tauc_gap_ev": 0.572, "bulk_modulus_gpa": 19.948, "shear_modulus_gpa": 8.757, "hse06_gap_between_levels_at_gamma_ev": 0.267, "failures": ["It gave no response to a field. Its gap in r²SCAN is under 0.25 eV, which is too narrow for a finite field."], "structure_from_the_learned_potential": {"cubic_cell_side_angstrom": 14.833, "positions_angstrom": {"Ge": [[4.83, 3.493, 8.957], [10.126, 5.964, 1.783], [1.699, 14.038, 5.099], [10.669, 9.376, 2.489], [13.97, 1.245, 10.476], [10.057, 0.955, 8.468], [6.647, 14.539, 10.507]], "Sb": [[4.85, 6.142, 5.746], [8.095, 9.376, 1.306], [3.109, 14.273, 8.759], [2.473, 4.858, 2.399], [13.389, 2.413, 6.534], [13.485, 14.819, 13.871], [10.883, 7.256, 12.872], [6.608, 11.074, 8.691], [13.256, 8.623, 9.768], [8.81, 7.805, 9.221], [7.335, 11.584, 12.624], [9.203, 13.395, 1.08], [5.248, 2.025, 12.929], [0.989, 13.029, 1.692], [0.055, 9.779, 14.827], [13.749, 2.916, 2.255], [3.265, 9.009, 2.523], [10.095, 1.106, 12.647], [12.155, 4.627, 10.082], [5.982, 4.666, 1.879], [8.581, 6.322, 4.664], [3.933, 6.843, 11.034], [14.619, 12.104, 9.475], [13.45, 6.95, 3.638]], "Te": [[1.969, 4.943, 11.776], [10.354, 0.498, 4.274], [11.958, 14.468, 9.802], [8.815, 3.29, 13.922], [11.18, 4.613, 14.539], [5.456, 10.323, 0.131], [6.518, 2.383, 7.273], [4.968, 7.212, 13.741], [2.306, 1.177, 6.667], [1.085, 3.059, 4.034], [1.023, 8.197, 7.911], [13.257, 10.295, 7.297], [10.588, 9.484, 10.619], [13.206, 14.403, 6.843], [9.695, 10.808, 14.109], [13.319, 2.603, 12.587], [2.13, 9.16, 11.873], [11.358, 0.67, 0.817], [3.082, 3.583, 13.88], [4.119, 14.315, 13.661], [6.402, 7.538, 3.334], [11.339, 8.45, 4.879], [0.581, 9.992, 2.824], [5.007, 9.211, 6.971], [8.54, 1.992, 10.312], [2.002, 11.75, 14.212], [11.885, 4.61, 3.83], [11.88, 11.692, 2.915], [8.623, 10.164, 6.825], [13.559, 6.453, 11.87], [8.641, 12.71, 10.243], [3.372, 1.791, 10.305], [10.897, 11.863, 7.044], [12.972, 11.945, 0.392], [6.058, 4.734, 10.864], [4.56, 12.714, 11.444], [3.15, 5.181, 7.901], [8.49, 3.939, 3.001], [1.702, 11.684, 6.212], [6.671, 9.059, 10.76], [2.24, 6.955, 4.333], [14.295, 6.04, 6.559], [9.406, 5.631, 11.019], [3.36, 13.886, 3.12], [6.259, 12.595, 1.639], [14.729, 3.226, 8.917], [14.766, 5.118, 0.841], [8.906, 14.428, 6.474], [7.813, 14.447, 13.623], [5.851, 14.374, 7.882], [14.106, 14.451, 4.161], [5.342, 1.898, 1.054], [2.247, 10.493, 9.48], [7.385, 11.485, 3.937], [12.305, 7.903, 1.034], [4.75, 3.651, 4.229], [0.837, 0.852, 0.543], [0.891, 14.339, 11.274], [2.458, 7.472, 0.184], [7.401, 5.312, 7.116], [13.523, 10.923, 11.736], [8.018, 0.737, 2.715], [10.802, 3.185, 7.401], [4.465, 11.271, 5.152], [8.255, 7.013, 14.592], [11.898, 6.563, 7.945]]}}, "structure_relaxed_by_dft": {"cubic_cell_side_angstrom": 14.997, "positions_angstrom": {"Ge": [[4.866, 3.617, 8.986], [10.256, 6.026, 1.863], [1.809, 14.318, 5.178], [10.839, 9.614, 2.445], [14.036, 1.179, 10.594], [10.246, 1.04, 8.536], [6.641, 14.692, 10.589]], "Sb": [[4.856, 6.233, 5.694], [8.169, 9.392, 1.159], [3.081, 14.533, 8.808], [2.462, 5.015, 2.301], [13.7, 2.33, 6.594], [13.597, 14.923, 14.056], [10.968, 7.245, 13.071], [6.603, 11.146, 8.818], [13.313, 8.701, 9.897], [8.859, 7.857, 9.444], [7.48, 11.701, 12.743], [9.206, 13.594, 1.134], [5.379, 2.051, 13.03], [1.211, 13.295, 1.686], [0.05, 10.039, 0.084], [13.921, 2.963, 2.25], [3.355, 9.165, 2.537], [10.208, 1.096, 12.782], [12.227, 4.669, 10.124], [6.131, 4.583, 1.887], [8.612, 6.378, 4.668], [4.035, 6.874, 11.241], [14.751, 12.227, 9.761], [13.599, 7.175, 3.662]], "Te": [[2.013, 5.032, 12.049], [10.415, 0.327, 4.315], [12.106, 14.536, 9.757], [8.931, 3.235, 14.168], [11.278, 4.646, 14.731], [5.573, 10.232, 14.97], [6.666, 2.482, 7.38], [5.032, 7.221, 14.0], [2.34, 1.343, 6.724], [1.213, 3.064, 3.913], [0.947, 8.173, 8.073], [13.312, 10.466, 7.474], [10.684, 9.54, 10.793], [13.398, 14.501, 6.771], [9.837, 10.891, 14.303], [13.243, 2.515, 12.672], [2.1, 9.333, 12.135], [11.443, 0.601, 0.864], [3.261, 3.633, 14.054], [4.153, 14.527, 13.728], [6.379, 7.455, 3.257], [11.46, 8.639, 4.889], [0.752, 10.316, 2.872], [5.003, 9.251, 7.031], [8.712, 2.02, 10.416], [2.081, 11.863, 14.249], [12.084, 4.791, 3.823], [12.354, 11.68, 3.177], [8.595, 10.284, 6.912], [13.621, 6.427, 11.938], [8.668, 12.814, 10.327], [3.454, 1.919, 10.402], [10.849, 11.933, 7.225], [13.189, 12.233, 0.619], [6.133, 4.835, 10.92], [4.657, 12.821, 11.568], [3.208, 5.403, 8.014], [8.645, 3.93, 3.121], [1.894, 12.158, 6.619], [6.717, 9.151, 10.913], [2.286, 7.123, 4.309], [14.441, 6.234, 6.662], [9.532, 5.63, 11.174], [3.515, 14.061, 3.242], [6.214, 12.609, 1.483], [14.875, 3.147, 9.072], [14.957, 5.183, 0.841], [8.978, 14.659, 6.638], [7.891, 14.552, 13.757], [5.831, 14.551, 7.932], [14.402, 14.577, 4.105], [5.405, 1.818, 0.992], [2.263, 10.647, 9.758], [7.206, 11.488, 3.833], [12.476, 8.027, 1.036], [4.782, 3.676, 4.211], [0.772, 0.971, 0.484], [0.82, 14.509, 11.5], [2.471, 7.619, 0.166], [7.462, 5.378, 7.12], [13.549, 11.022, 11.948], [8.053, 0.681, 2.796], [11.056, 3.174, 7.311], [4.477, 11.318, 5.176], [8.303, 6.936, 14.713], [11.984, 6.66, 8.006]]}}, "run_times": ["melt and quench on a learned NEP in LAMMPS, and an anneal on PET-MAD-S 1.6, 6 runs (97 to 103 atoms): 780 to 1,271 s each on 4 vCPUs (AMD EPYC).", "r²SCAN+rVV10 relaxation in VASP, 4 runs (97 to 103 atoms): 796 to 2,005 s each on 16 vCPUs (AMD EPYC, Intel Xeon).", "a step, with no result, 3 runs: 84 to 193 s each on 16 vCPUs (AMD EPYC, Intel Xeon).", "r²SCAN+rVV10 elastic constants in VASP, 4 runs (97 to 103 atoms): 1,013 to 2,113 s each on 16 vCPUs (AMD EPYC, Intel Xeon).", "HSE06 levels in VASP, 3 runs (97 to 103 atoms): 222 to 300 s each on 16 vCPUs (AMD EPYC, Intel Xeon).", "r²SCAN optical spectrum in VASP, 3 runs (97 to 103 atoms): 400 to 959 s each on 16 vCPUs (AMD EPYC, Intel Xeon)."]}